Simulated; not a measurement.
{"formula": "Ba2SiO4", "space_group": "Pnma", "property": "the band gap in LAK, TASK, mTASK or HLE17, semilocal stand-ins for a hybrid", "method": {"name": "a meta-GGA made for gaps, starting from the crystal as relaxed in r²SCAN", "program": "VASP 6.6.1", "settings": {"functional": "TASK"}, "run_in": "TASK", "in_general": "Each meta-GGA is self-consistent on the ground state's structure and magnetic order, without spin–orbit coupling. Against measured gaps, our mean signed errors for s–p semiconductors and for insulators over 4.5 eV were: TASK +0.1 and −0.5 eV, mTASK +0.4 and +0.5, LAK −0.2 and −2.4, HLE17 −0.3 and −1.7, and r²SCAN −0.6 and −2.5. All were low for oxides with empty d shells, and TASK averaged −0.7 in oxides and fluorides. VASP gives the levels, and our own scripts find the band edges. Any check in GPAW calls Libxc through a wrapper of our own for LAK and HLE17, and makes some of its PAW files afresh."}, "structure": {"cell": {"a": 7.521, "b": 5.802, "c": 10.257}, "sites": [["Ba", "4c", 0.0086, 0.25, 0.1943], ["Ba", "4c", 0.3389, 0.25, 0.9155], ["Si", "4c", 0.272, 0.25, 0.5794], ["O", "4c", 0.194, 0.25, 0.4291], ["O", "4c", 0.4886, 0.25, 0.584], ["O", "8d", 0.1929, 0.0189, 0.6499]], "relaxed_in": "r²SCAN", "starting_structure": "a calculated one from the Materials Project"}, "values": {"band_gap_in_TASK_in_eV": 6.64, "excess_of_the_least_direct_gap_over_the_band_gap_in_TASK_in_eV": 0}, "notes_on_the_results": {"notes": ["Band gap in TASK, by VASP, on the structure that r²SCAN gave: 6.64 eV, direct, at Γ.", "Band gap in r²SCAN itself, by our DFT code in the ground state: 5.40 eV, direct, at Γ."]}, "run_times": {"this_calculation": ["VASP, TASK ground state and band-edge search (28 atoms, 24 k-points): 21 min on 16 vCPUs (AMD EPYC)."]}}